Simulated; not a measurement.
{"material": "amorphous Ga₀.₆Si₀.₄O₁.₄₆N₀.₁₆ on GaN", "family": "amorphous insulators on GaN and silicon carbide", "design": {"channel": "GaN", "host": "Ga", "guest": "Si", "share": 0.4, "nitrogen": 0.1}, "what": "one periodic stack of amorphous Ga₀.₆Si₀.₄O₁.₄₆N₀.₁₆ and GaN(0001), with two interfaces", "formula": "Ga150H18N130O79Si20", "method": "Quenched from the melt with the learned potential PET-MAD, and partly relaxed in r²SCAN with the channel's inner planes held. The barriers use this stack's line-up, HSE06 edges for the channel, and dielectric-dependent PBE0 edges for the vibrating glass. The channel is two mirrored halves, whose backs are capped with hydrogen and face each other across a gap.", "check_against_measurements": {"summary": "Barriers for holes were compared with 18 photoemission values from three groups, mostly of simple oxides on GaN. A change of insulator within one group's values was 0.63 eV off, against 1.03 eV for predicting no change, but among the metal oxides alone it was hardly better than predicting no change. Barriers for electrons failed the same check (1.6 eV off, no better than no change), and oxynitrides, the interface's own dipole and the other properties are unchecked.", "properties": {"barrier for holes": {"bar": "missed, with an error in a change of 0.63 eV, where 0.5 was allowed and predicting no change gives 1.03", "least_change_taken_as_resolved": "0.65 eV"}}, "failed": {"barrier for electrons": "an error in a change of 1.63 eV, against a bar of 0.50 and 1.60 for predicting no change"}}, "known_limit": "Against 12 measured cases on GaN and SiC, ten of this method's conduction edges were within about 0.8 eV, as often high as low. MgO's was about 3 eV too low, and that of an oxide of Al and Ti 1.5 eV too high. So a change in the barrier for electrons between insulators was no better than predicting none.", "caveats": ["By our own rule, a cell is partly crystallised if its cations' strongest Bragg peak is over half a perfect crystal's. Glassy ones have 0.15 to 0.4 of it, and some lie between.", "The hybrid's gaps of these glasses can miss those of real films by about 2 eV either way. Silica's is 9.9 eV against a measured 8.9 (Afanas'ev and Stesmans, 2000), and MgO's barriers on GaN are 2.3 eV for holes and 0.1 for electrons, against a measured 1.2 and 2.8 (Supardan and colleagues, 2019)."], "against_photoemission": "This very pair wasn't compared. In the check's Ga₂O₃ on GaN, the insulator's conduction edge over the channel's valence edge is 0.38 eV below one group's measured value, and the barrier for holes is within 0.1 eV of one group's measured value. Nitrogen moves the valence edge, and this design may miss by another amount.", "quench_ps": 14.1, "partly_crystallised": false, "strongest_bragg_peak_of_the_cations": 0.209, "barriers_ev": {"electrons": 1.739, "holes": 0.819}, "r2scan_gap_at_one_k_point_ev": 1.216, "largest_force_left_ev_angstrom": 0.097, "structure_from_learned_potential": {"lattice_angstrom": [[9.567, 5.524, 0.0], [-9.567, 5.524, 0.0], [0.0, 0.0, 49.156]], "sites_fractional": [["Ga", 0.0027, 0.5048, 0.5713], ["Ga", 0.1625, 0.8304, 0.5724], ["Ga", 0.9944, 0.9899, 0.5713], ["Ga", 0.1673, 0.337, 0.5708], ["Ga", 0.337, 0.669, 0.5694], ["Ga", 0.3314, 0.1638, 0.5736], ["Ga", 0.4974, 0.4999, 0.5688], ["Ga", 0.6689, 0.8418, 0.5681], ["Ga", 0.4957, 0.0, 0.5678], ["Ga", 0.6619, 0.3286, 0.5702], ["Ga", 0.8259, 0.66, 0.5717], ["Ga", 0.8419, 0.1785, 0.5705], ["N", 0.1685, 0.6679, 0.558], ["N", 0.3272, 0.9981, 0.5577], ["N", 0.1631, 0.1644, 0.5604], ["N", 0.3324, 0.4986, 0.5568], ["N", 0.501, 0.8375, 0.5555], ["N", 0.4963, 0.3312, 0.5575], ["N", 0.6645, 0.6703, 0.558], ["N", 0.8378, 0.0076, 0.5572], ["N", 0.6678, 0.1666, 0.558], ["N", 0.832, 0.4959, 0.5582], ["N", 0.9933, 0.8255, 0.5578], ["N", 0.0059, 0.3423, 0.5568], ["Ga", 0.1666, 0.667, 0.5183], ["Ga", 0.3314, 0.9996, 0.5181], ["Ga", 0.1665, 0.1663, 0.5191], ["Ga", 0.3329, 0.4997, 0.5175], ["Ga", 0.4999, 0.8337, 0.5168], ["Ga", 0.4989, 0.3321, 0.518], ["Ga", 0.6669, 0.6672, 0.5178], ["Ga", 0.8347, 0.0017, 0.5178], ["Ga", 0.6674, 0.1669, 0.5178], ["Ga", 0.8337, 0.4995, 0.5182], ["Ga", 0.9992, 0.8321, 0.5183], ["Ga", 0.0011, 0.335, 0.5177], ["N", 0.0, 0.5, 0.5049], ["N", 0.1667, 0.8333, 0.5049], ["N", 0.0, 0.0, 0.5049], ["N", 0.1667, 0.3333, 0.5049], ["N", 0.3333, 0.6667, 0.5049], ["N", 0.3333, 0.1667, 0.5049], ["N", 0.5, 0.5, 0.5049], ["N", 0.6667, 0.8333, 0.5049], ["N", 0.5, 0.0, 0.5049], ["N", 0.6667, 0.3333, 0.5049], ["N", 0.8333, 0.6667, 0.5049], ["N", 0.8333, 0.1667, 0.5049], ["Ga", 0.0, 0.5, 0.4651], ["Ga", 0.1667, 0.8333, 0.4651], ["Ga", 0.0, 0.0, 0.4651], ["Ga", 0.1667, 0.3333, 0.4651], ["Ga", 0.3333, 0.6667, 0.4651], ["Ga", 0.3333, 0.1667, 0.4651], ["Ga", 0.5, 0.5, 0.4651], ["Ga", 0.6667, 0.8333, 0.4651], ["Ga", 0.5, 0.0, 0.4651], ["Ga", 0.6667, 0.3333, 0.4651], ["Ga", 0.8333, 0.6667, 0.4651], ["Ga", 0.8333, 0.1667, 0.4651], ["N", 0.1667, 0.6667, 0.4521], ["N", 0.3333, 1.0, 0.4521], ["N", 0.1667, 0.1667, 0.4521], ["N", 0.3333, 0.5, 0.4521], ["N", 0.5, 0.8333, 0.4521], ["N", 0.5, 0.3333, 0.4521], ["N", 0.6667, 0.6667, 0.4521], ["N", 0.8333, 1.0, 0.4521], ["N", 0.6667, 0.1667, 0.4521], ["N", 0.8333, 0.5, 0.4521], ["N", 0.0, 0.8333, 0.4521], ["N", 1.0, 0.3333, 0.4521], ["Ga", 0.1667, 0.6667, 0.4123], ["Ga", 0.3333, 1.0, 0.4123], ["Ga", 0.1667, 0.1667, 0.4123], ["Ga", 0.3333, 0.5, 0.4123], ["Ga", 0.5, 0.8333, 0.4123], ["Ga", 0.5, 0.3333, 0.4123], ["Ga", 0.6667, 0.6667, 0.4123], ["Ga", 0.8333, 1.0, 0.4123], ["Ga", 0.6667, 0.1667, 0.4123], ["Ga", 0.8333, 0.5, 0.4123], ["Ga", 0.0, 0.8333, 0.4123], ["Ga", 1.0, 0.3333, 0.4123], ["N", 0.0, 0.5, 0.3993], ["N", 0.1667, 0.8333, 0.3993], ["N", 0.0, 0.0, 0.3993], ["N", 0.1667, 0.3333, 0.3993], ["N", 0.3333, 0.6667, 0.3993], ["N", 0.3333, 0.1667, 0.3993], ["N", 0.5, 0.5, 0.3993], ["N", 0.6667, 0.8333, 0.3993], ["N", 0.5, 0.0, 0.3993], ["N", 0.6667, 0.3333, 0.3993], ["N", 0.8333, 0.6667, 0.3993], ["N", 0.8333, 0.1667, 0.3993], ["Ga", 0.0, 0.5, 0.3594], ["Ga", 0.1667, 0.8333, 0.3594], ["Ga", 0.0, 0.0, 0.3594], ["Ga", 0.1667, 0.3333, 0.3594], ["Ga", 0.3333, 0.6667, 0.3594], ["Ga", 0.3333, 0.1667, 0.3594], ["Ga", 0.5, 0.5, 0.3594], ["Ga", 0.6667, 0.8333, 0.3594], ["Ga", 0.5, 0.0, 0.3594], ["Ga", 0.6667, 0.3333, 0.3594], ["Ga", 0.8333, 0.6667, 0.3594], ["Ga", 0.8333, 0.1667, 0.3594], ["N", 0.1667, 0.6667, 0.3464], ["N", 0.3333, 1.0, 0.3464], ["N", 0.1667, 0.1667, 0.3464], ["N", 0.3333, 0.5, 0.3464], ["N", 0.5, 0.8333, 0.3464], ["N", 0.5, 0.3333, 0.3464], ["N", 0.6667, 0.6667, 0.3464], ["N", 0.8333, 1.0, 0.3464], ["N", 0.6667, 0.1667, 0.3464], ["N", 0.8333, 0.5, 0.3464], ["N", 0.0, 0.8333, 0.3464], ["N", 1.0, 0.3333, 0.3464], ["H", 0.3333, 1.0, 0.3257], ["H", 0.1667, 0.1667, 0.3257], ["H", 0.3333, 0.5, 0.3257], ["H", 0.5, 0.8333, 0.3257], ["H", 0.6667, 0.6667, 0.3257], ["H", 0.6667, 0.1667, 0.3257], ["H", 0.8333, 0.5, 0.3257], ["H", 0.0, 0.8333, 0.3257], ["H", 1.0, 0.3333, 0.3257], ["Ga", 0.0077, 0.5032, 0.9972], ["Ga", 0.1696, 0.8307, 0.0023], ["Ga", 0.0, 0.0011, 0.0004], ["Ga", 0.1724, 0.3318, 0.0001], ["Ga", 0.3378, 0.6629, 0.0039], ["Ga", 0.326, 0.1622, 0.9994], ["Ga", 0.5104, 0.5002, 0.9998], ["Ga", 0.6711, 0.832, 0.9993], ["Ga", 0.4962, 0.994, 0.0014], ["Ga", 0.6615, 0.3247, 0.0026], ["Ga", 0.8418, 0.6675, 0.9984], ["Ga", 0.8314, 0.1647, 0.0002], ["N", 0.168, 0.6643, 0.015], ["N", 0.3341, 0.0013, 0.0133], ["N", 0.1666, 0.1638, 0.0146], ["N", 0.3421, 0.4963, 0.0135], ["N", 0.5054, 0.834, 0.0134], ["N", 0.4949, 0.3273, 0.0126], ["N", 0.6748, 0.6661, 0.0129], ["N", 0.8334, 0.0004, 0.0132], ["N", 0.6629, 0.1613, 0.0144], ["N", 0.8334, 0.4953, 0.0108], ["N", 0.0025, 0.8329, 0.0126], ["N", 0.0026, 0.3343, 0.0112], ["Ga", 0.1661, 0.6658, 0.0536], ["Ga", 0.3337, 0.001, 0.0531], ["Ga", 0.1668, 0.1662, 0.0533], ["Ga", 0.3345, 0.4985, 0.0531], ["Ga", 0.5017, 0.834, 0.0532], ["Ga", 0.4982, 0.3324, 0.0529], ["Ga", 0.668, 0.6668, 0.0525], ["Ga", 0.8333, 0.0001, 0.0527], ["Ga", 0.6664, 0.1657, 0.0536], ["Ga", 0.8345, 0.5004, 0.0521], ["Ga", 0.9999, 0.8335, 0.0527], ["Ga", 0.0007, 0.3341, 0.0519], ["N", 0.0, 0.5, 0.0659], ["N", 0.1667, 0.8333, 0.0659], ["N", 0.0, 0.0, 0.0659], ["N", 0.1667, 0.3333, 0.0659], ["N", 0.3333, 0.6667, 0.0659], ["N", 0.3333, 0.1667, 0.0659], ["N", 0.5, 0.5, 0.0659], ["N", 0.6667, 0.8333, 0.0659], ["N", 0.5, 0.0, 0.0659], ["N", 0.6667, 0.3333, 0.0659], ["N", 0.8333, 0.6667, 0.0659], ["N", 0.8333, 0.1667, 0.0659], ["Ga", 0.0, 0.5, 0.1057], ["Ga", 0.1667, 0.8333, 0.1057], ["Ga", 0.0, 0.0, 0.1057], ["Ga", 0.1667, 0.3333, 0.1057], ["Ga", 0.3333, 0.6667, 0.1057], ["Ga", 0.3333, 0.1667, 0.1057], ["Ga", 0.5, 0.5, 0.1057], ["Ga", 0.6667, 0.8333, 0.1057], ["Ga", 0.5, 0.0, 0.1057], ["Ga", 0.6667, 0.3333, 0.1057], ["Ga", 0.8333, 0.6667, 0.1057], ["Ga", 0.8333, 0.1667, 0.1057], ["N", 0.1667, 0.6667, 0.1187], ["N", 0.3333, 1.0, 0.1187], ["N", 0.1667, 0.1667, 0.1187], ["N", 0.3333, 0.5, 0.1187], ["N", 0.5, 0.8333, 0.1187], ["N", 0.5, 0.3333, 0.1187], ["N", 0.6667, 0.6667, 0.1187], ["N", 0.8333, 1.0, 0.1187], ["N", 0.6667, 0.1667, 0.1187], ["N", 0.8333, 0.5, 0.1187], ["N", 0.0, 0.8333, 0.1187], ["N", 1.0, 0.3333, 0.1187], ["Ga", 0.1667, 0.6667, 0.1585], ["Ga", 0.3333, 1.0, 0.1585], ["Ga", 0.1667, 0.1667, 0.1585], ["Ga", 0.3333, 0.5, 0.1585], ["Ga", 0.5, 0.8333, 0.1585], ["Ga", 0.5, 0.3333, 0.1585], ["Ga", 0.6667, 0.6667, 0.1585], ["Ga", 0.8333, 1.0, 0.1585], ["Ga", 0.6667, 0.1667, 0.1585], ["Ga", 0.8333, 0.5, 0.1585], ["Ga", 0.0, 0.8333, 0.1585], ["Ga", 1.0, 0.3333, 0.1585], ["N", 0.0, 0.5, 0.1715], ["N", 0.1667, 0.8333, 0.1715], ["N", 0.0, 0.0, 0.1715], ["N", 0.1667, 0.3333, 0.1715], ["N", 0.3333, 0.6667, 0.1715], ["N", 0.3333, 0.1667, 0.1715], ["N", 0.5, 0.5, 0.1715], ["N", 0.6667, 0.8333, 0.1715], ["N", 0.5, 0.0, 0.1715], ["N", 0.6667, 0.3333, 0.1715], ["N", 0.8333, 0.6667, 0.1715], ["N", 0.8333, 0.1667, 0.1715], ["Ga", 0.0, 0.5, 0.2113], ["Ga", 0.1667, 0.8333, 0.2113], ["Ga", 0.0, 0.0, 0.2113], ["Ga", 0.1667, 0.3333, 0.2113], ["Ga", 0.3333, 0.6667, 0.2113], ["Ga", 0.3333, 0.1667, 0.2113], ["Ga", 0.5, 0.5, 0.2113], ["Ga", 0.6667, 0.8333, 0.2113], ["Ga", 0.5, 0.0, 0.2113], ["Ga", 0.6667, 0.3333, 0.2113], ["Ga", 0.8333, 0.6667, 0.2113], ["Ga", 0.8333, 0.1667, 0.2113], ["N", 0.1667, 0.6667, 0.2244], ["N", 0.3333, 1.0, 0.2244], ["N", 0.1667, 0.1667, 0.2244], ["N", 0.3333, 0.5, 0.2244], ["N", 0.5, 0.8333, 0.2244], ["N", 0.5, 0.3333, 0.2244], ["N", 0.6667, 0.6667, 0.2244], ["N", 0.8333, 1.0, 0.2244], ["N", 0.6667, 0.1667, 0.2244], ["N", 0.8333, 0.5, 0.2244], ["N", 0.0, 0.8333, 0.2244], ["N", 1.0, 0.3333, 0.2244], ["H", 0.3333, 1.0, 0.2451], ["H", 0.1667, 0.1667, 0.2451], ["H", 0.3333, 0.5, 0.2451], ["H", 0.5, 0.8333, 0.2451], ["H", 0.6667, 0.6667, 0.2451], ["H", 0.6667, 0.1667, 0.2451], ["H", 0.8333, 0.5, 0.2451], ["H", 0.0, 0.8333, 0.2451], ["H", 1.0, 0.3333, 0.2451], ["Si", 0.6237, 0.4007, 0.9447], ["Ga", 0.069, 0.1772, 0.7327], ["O", 0.9695, 0.155, 0.7687], ["Si", 0.6208, 0.4539, 0.6187], ["N", 0.9292, 0.1405, 0.7102], ["O", 0.5186, 0.8535, 0.6488], ["Ga", 0.9304, 0.1902, 0.6745], ["Ga", 0.3485, 0.8529, 0.7922], ["N", 0.1542, 0.1099, 0.8025], ["O", 0.0001, 0.5306, 0.8567], ["O", 0.8967, 0.5965, 0.7661], ["O", 0.624, 0.3514, 0.738], ["O", 0.6577, 0.8184, 0.704], ["Si", 0.4236, 0.8668, 0.7239], ["Ga", 0.5525, 0.4631, 0.7504], ["O", 0.8823, 0.6942, 0.9585], ["Ga", 0.3499, 0.8557, 0.6652], ["Si", 0.4132, 0.3443, 0.8571], ["O", 0.3249, 0.6507, 0.9677], ["O", 0.68, 0.8171, 0.9631], ["O", 0.7255, 0.0935, 0.6763], ["Ga", 0.7196, 0.7047, 0.9453], ["Ga", 0.363, 0.5311, 0.6245], ["O", 0.4842, 0.5476, 0.7285], ["N", 0.0458, 0.566, 0.9603], ["O", 0.7412, 0.555, 0.7025], ["N", 0.4559, 0.0579, 0.6639], ["O", 0.5528, 0.3821, 0.9159], ["O", 0.7773, 0.1629, 0.9649], ["O", 0.47, 0.9346, 0.8224], ["O", 0.3298, 0.2251, 0.8807], ["N", 0.9895, 0.6218, 0.907], ["O", 0.6201, 0.4447, 0.6509], ["O", 0.6119, 0.3063, 0.6081], ["Ga", 0.616, 0.0829, 0.8035], ["O", 0.8629, 0.3301, 0.7683], ["Ga", 0.1884, 0.527, 0.6751], ["O", 0.7992, 0.1409, 0.807], ["O", 0.8893, 0.4524, 0.7227], ["O", 0.3041, 0.0124, 0.8556], ["Ga", 0.3169, 0.9908, 0.9437], ["O", 0.0147, 0.1966, 0.8553], ["Ga", 0.6022, 0.7398, 0.7391], ["O", 0.01, 0.4977, 0.6108], ["Si", 0.735, 0.4133, 0.7117], ["O", 0.2148, 0.8321, 0.9651], ["O", 0.8294, 0.0869, 0.8985], ["Si", 0.2374, 0.0555, 0.8803], ["Ga", 0.7419, 0.0095, 0.7155], ["O", 0.2028, 0.3105, 0.9647], ["O", 0.7016, 0.7346, 0.6552], ["O", 0.1008, 0.5524, 0.7612], ["O", 0.383, 0.563, 0.6616], ["O", 0.7534, 0.504, 0.877], ["Ga", 0.5352, 0.1501, 0.7527], ["O", 0.9105, 0.0261, 0.6537], ["O", 0.5137, 0.3033, 0.8402], ["Ga", 0.8469, 0.0409, 0.6199], ["Ga", 0.1318, 0.6826, 0.8394], ["Ga", 0.9106, 0.9604, 0.7669], ["O", 0.6374, 0.1444, 0.9188], ["O", 0.2788, 0.8685, 0.7277], ["Ga", 0.4322, 0.9567, 0.8583], ["O", 0.2601, 0.9679, 0.9077], ["O", 0.2769, 0.7665, 0.8662], ["Si", 0.6398, 0.1426, 0.9508], ["Ga", 0.5456, 0.7379, 0.6732], ["O", 0.4838, 0.4703, 0.6078], ["Ga", 0.2073, 0.9545, 0.7476], ["Ga", 0.3002, 0.4949, 0.737], ["Si", 0.0244, 0.3614, 0.6226], ["O", 0.5969, 0.5064, 0.9642], ["N", 0.0394, 0.3609, 0.6568], ["O", 0.2813, 0.7421, 0.9238], ["Ga", 0.456, 0.1198, 0.628], ["N", 0.394, 0.6898, 0.6055], ["Si", 0.7353, 0.1558, 0.8915], ["O", 0.2865, 0.1291, 0.9596], ["Ga", 0.1752, 0.7517, 0.8972], ["Si", 0.51, 0.8496, 0.6164], ["Si", 0.8083, 0.6539, 0.7827], ["Si", 0.5992, 0.1214, 0.6854], ["Ga", 0.7475, 0.6038, 0.6675], ["O", 0.1216, 0.8084, 0.608], ["N", 0.1885, 0.6858, 0.6599], ["O", 0.6018, 0.2315, 0.7896], ["O", 0.4626, 0.3776, 0.7821], ["Si", 0.9202, 0.2475, 0.7869], ["O", 0.6116, 0.0701, 0.8692], ["O", 0.7582, 0.5861, 0.6059], ["O", 0.6697, 0.8994, 0.6053], ["O", 0.2022, 0.8802, 0.7822], ["N", 0.5669, 0.0466, 0.7199], ["Si", 0.1787, 0.5262, 0.787], ["O", 0.4451, 0.7638, 0.7447], ["O", 0.6733, 0.2904, 0.6896], ["Ga", 0.0007, 0.1128, 0.8879], ["O", 0.413, 0.7944, 0.6945], ["O", 0.6971, 0.657, 0.9106], ["Si", 0.2175, 0.685, 0.9532], ["O", 0.3084, 0.3632, 0.8374], ["O", 0.5035, 0.9836, 0.7727], ["O", 0.0648, 0.3751, 0.8013], ["O", 0.015, 0.0299, 0.9642], ["O", 0.2301, 0.6633, 0.8078], ["O", 0.7441, 0.9169, 0.7512], ["O", 0.1209, 0.1678, 0.9183], ["O", 0.0524, 0.7835, 0.8314], ["Si", 0.9371, 0.4847, 0.7542], ["O", 0.9307, 0.7162, 0.6527], ["Si", 0.893, 0.4918, 0.8817], ["Ga", 0.0672, 0.6777, 0.6336], ["O", 0.0635, 0.9974, 0.7437], ["O", 0.5957, 0.2639, 0.9637], ["Ga", 0.287, 0.2229, 0.7759], ["O", 0.733, 0.5515, 0.8076], ["N", 0.8913, 0.2133, 0.608], ["O", 0.9228, 0.9302, 0.6067], ["O", 0.9066, 0.8236, 0.7895], ["O", 0.4883, 0.0097, 0.9615], ["O", 0.2403, 0.2974, 0.745], ["Ga", 0.1042, 0.9241, 0.8089], ["Ga", 0.8918, 0.853, 0.642], ["Ga", 0.1378, 0.2127, 0.8312], ["O", 0.1812, 0.3896, 0.6092], ["O", 0.3573, 0.1325, 0.7528], ["O", 0.7854, 0.4503, 0.9394], ["O", 0.5095, 0.4922, 0.8731], ["O", 0.3098, 0.5255, 0.7743], ["O", 0.0736, 0.9975, 0.8767], ["Ga", 0.588, 0.3724, 0.8078], ["O", 0.4825, 0.9792, 0.6067], ["O", 0.6895, 0.6456, 0.7611], ["Si", 0.9347, 0.5919, 0.9403], ["Si", 0.1463, 0.1615, 0.9496], ["Si", 0.6323, 0.5142, 0.8933], ["O", 0.3257, 0.1386, 0.6102], ["O", 0.8329, 0.3256, 0.8877], ["O", 0.1859, 0.4739, 0.71]]}, "structure_after_r2scan": {"lattice_angstrom": [[9.567, 5.524, 0.0], [-9.567, 5.524, 0.0], [0.0, 0.0, 49.156]], "sites_fractional": [["Ga", 0.0026, 0.5045, 0.5715], ["Ga", 0.1619, 0.8298, 0.5723], ["Ga", 0.9936, 0.9896, 0.5717], ["Ga", 0.1669, 0.337, 0.5711], ["Ga", 0.3376, 0.6688, 0.5696], ["Ga", 0.3317, 0.1636, 0.5736], ["Ga", 0.4972, 0.4995, 0.5691], ["Ga", 0.6686, 0.8416, 0.5685], ["Ga", 0.4956, 0.9995, 0.5683], ["Ga", 0.6622, 0.3292, 0.5705], ["Ga", 0.826, 0.6602, 0.5717], ["Ga", 0.8417, 0.178, 0.5706], ["N", 0.1686, 0.6674, 0.558], ["N", 0.3275, 0.9976, 0.5578], ["N", 0.1629, 0.1643, 0.5606], ["N", 0.3324, 0.4982, 0.5569], ["N", 0.5015, 0.8379, 0.5556], ["N", 0.4967, 0.3314, 0.5575], ["N", 0.6641, 0.6701, 0.558], ["N", 0.8374, 0.007, 0.5572], ["N", 0.6673, 0.1667, 0.5581], ["N", 0.8322, 0.4961, 0.5583], ["N", 0.9931, 0.826, 0.5578], ["N", 0.0059, 0.3422, 0.5568], ["Ga", 0.1666, 0.6669, 0.5184], ["Ga", 0.3315, 0.9994, 0.5183], ["Ga", 0.1663, 0.1663, 0.5193], ["Ga", 0.3329, 0.4996, 0.5176], ["Ga", 0.5001, 0.8338, 0.5169], ["Ga", 0.499, 0.3322, 0.5181], ["Ga", 0.6668, 0.6673, 0.518], ["Ga", 0.8347, 0.0015, 0.5179], ["Ga", 0.6672, 0.1669, 0.518], ["Ga", 0.8337, 0.4995, 0.5184], ["Ga", 0.9991, 0.8322, 0.5184], ["Ga", 0.0013, 0.3352, 0.5178], ["N", 0.0, 0.5, 0.5049], ["N", 0.1667, 0.8333, 0.5049], ["N", 0.0, 0.0, 0.5049], ["N", 0.1667, 0.3333, 0.5049], ["N", 0.3333, 0.6667, 0.5049], ["N", 0.3333, 0.1667, 0.5049], ["N", 0.5, 0.5, 0.5049], ["N", 0.6667, 0.8333, 0.5049], ["N", 0.5, 0.0, 0.5049], ["N", 0.6667, 0.3333, 0.5049], ["N", 0.8333, 0.6667, 0.5049], ["N", 0.8333, 0.1667, 0.5049], ["Ga", 0.0, 0.5, 0.4651], ["Ga", 0.1667, 0.8333, 0.4651], ["Ga", 0.0, 0.0, 0.4651], ["Ga", 0.1667, 0.3333, 0.4651], ["Ga", 0.3333, 0.6667, 0.4651], ["Ga", 0.3333, 0.1667, 0.4651], ["Ga", 0.5, 0.5, 0.4651], ["Ga", 0.6667, 0.8333, 0.4651], ["Ga", 0.5, 0.0, 0.4651], ["Ga", 0.6667, 0.3333, 0.4651], ["Ga", 0.8333, 0.6667, 0.4651], ["Ga", 0.8333, 0.1667, 0.4651], ["N", 0.1667, 0.6667, 0.4521], ["N", 0.3333, 1.0, 0.4521], ["N", 0.1667, 0.1667, 0.4521], ["N", 0.3333, 0.5, 0.4521], ["N", 0.5, 0.8333, 0.4521], ["N", 0.5, 0.3333, 0.4521], ["N", 0.6667, 0.6667, 0.4521], ["N", 0.8333, 1.0, 0.4521], ["N", 0.6667, 0.1667, 0.4521], ["N", 0.8333, 0.5, 0.4521], ["N", 0.0, 0.8333, 0.4521], ["N", 1.0, 0.3333, 0.4521], ["Ga", 0.1667, 0.6667, 0.4123], ["Ga", 0.3333, 1.0, 0.4123], ["Ga", 0.1667, 0.1667, 0.4123], ["Ga", 0.3333, 0.5, 0.4123], ["Ga", 0.5, 0.8333, 0.4123], ["Ga", 0.5, 0.3333, 0.4123], ["Ga", 0.6667, 0.6667, 0.4123], ["Ga", 0.8333, 1.0, 0.4123], ["Ga", 0.6667, 0.1667, 0.4123], ["Ga", 0.8333, 0.5, 0.4123], ["Ga", 0.0, 0.8333, 0.4123], ["Ga", 1.0, 0.3333, 0.4123], ["N", 0.0, 0.5, 0.3993], ["N", 0.1667, 0.8333, 0.3993], ["N", 0.0, 0.0, 0.3993], ["N", 0.1667, 0.3333, 0.3993], ["N", 0.3333, 0.6667, 0.3993], ["N", 0.3333, 0.1667, 0.3993], ["N", 0.5, 0.5, 0.3993], ["N", 0.6667, 0.8333, 0.3993], ["N", 0.5, 0.0, 0.3993], ["N", 0.6667, 0.3333, 0.3993], ["N", 0.8333, 0.6667, 0.3993], ["N", 0.8333, 0.1667, 0.3993], ["Ga", 0.0, 0.5, 0.3594], ["Ga", 0.1667, 0.8333, 0.3594], ["Ga", 0.0, 0.0, 0.3594], ["Ga", 0.1667, 0.3333, 0.3594], ["Ga", 0.3333, 0.6667, 0.3594], ["Ga", 0.3333, 0.1667, 0.3594], ["Ga", 0.5, 0.5, 0.3594], ["Ga", 0.6667, 0.8333, 0.3594], ["Ga", 0.5, 0.0, 0.3594], ["Ga", 0.6667, 0.3333, 0.3594], ["Ga", 0.8333, 0.6667, 0.3594], ["Ga", 0.8333, 0.1667, 0.3594], ["N", 0.1667, 0.6667, 0.3464], ["N", 0.3333, 1.0, 0.3464], ["N", 0.1667, 0.1667, 0.3464], ["N", 0.3333, 0.5, 0.3464], ["N", 0.5, 0.8333, 0.3464], ["N", 0.5, 0.3333, 0.3464], ["N", 0.6667, 0.6667, 0.3464], ["N", 0.8333, 1.0, 0.3464], ["N", 0.6667, 0.1667, 0.3464], ["N", 0.8333, 0.5, 0.3464], ["N", 0.0, 0.8333, 0.3464], ["N", 1.0, 0.3333, 0.3464], ["H", 0.3333, 1.0, 0.3257], ["H", 0.1667, 0.1667, 0.3257], ["H", 0.3333, 0.5, 0.3257], ["H", 0.5, 0.8333, 0.3257], ["H", 0.6667, 0.6667, 0.3257], ["H", 0.6667, 0.1667, 0.3257], ["H", 0.8333, 0.5, 0.3257], ["H", 0.0, 0.8333, 0.3257], ["H", 1.0, 0.3333, 0.3257], ["Ga", 0.0075, 0.5055, 0.9969], ["Ga", 0.1684, 0.8325, 0.003], ["Ga", 0.9994, 0.0024, 0.0003], ["Ga", 0.1715, 0.3324, 0.9998], ["Ga", 0.3368, 0.6643, 0.0032], ["Ga", 0.3251, 0.1625, 0.9989], ["Ga", 0.5094, 0.5008, 0.9996], ["Ga", 0.6698, 0.8333, 0.9993], ["Ga", 0.4951, 0.9953, 0.0012], ["Ga", 0.6605, 0.3258, 0.0023], ["Ga", 0.8404, 0.6684, 0.9983], ["Ga", 0.8303, 0.1659, 0.9998], ["N", 0.1676, 0.6655, 0.015], ["N", 0.334, 0.003, 0.0136], ["N", 0.1667, 0.1649, 0.0145], ["N", 0.3412, 0.4979, 0.0131], ["N", 0.5042, 0.8351, 0.0134], ["N", 0.4943, 0.3283, 0.0125], ["N", 0.6737, 0.6669, 0.0128], ["N", 0.8327, 0.0018, 0.0131], ["N", 0.662, 0.1626, 0.0143], ["N", 0.8328, 0.4964, 0.0107], ["N", 0.0008, 0.8337, 0.0128], ["N", 0.0019, 0.3355, 0.011], ["Ga", 0.1661, 0.6658, 0.0536], ["Ga", 0.3339, 0.0015, 0.0532], ["Ga", 0.1669, 0.1663, 0.0532], ["Ga", 0.3345, 0.4989, 0.0528], ["Ga", 0.5015, 0.8342, 0.053], ["Ga", 0.4979, 0.3324, 0.0527], ["Ga", 0.6679, 0.667, 0.0525], ["Ga", 0.8332, 0.0004, 0.0525], ["Ga", 0.6662, 0.1657, 0.0535], ["Ga", 0.8344, 0.5005, 0.052], ["Ga", 0.9994, 0.8336, 0.0527], ["Ga", 0.0005, 0.3342, 0.0517], ["N", 0.0, 0.5, 0.0659], ["N", 0.1667, 0.8333, 0.0659], ["N", 0.0, 0.0, 0.0659], ["N", 0.1667, 0.3333, 0.0659], ["N", 0.3333, 0.6667, 0.0659], ["N", 0.3333, 0.1667, 0.0659], ["N", 0.5, 0.5, 0.0659], ["N", 0.6667, 0.8333, 0.0659], ["N", 0.5, 0.0, 0.0659], ["N", 0.6667, 0.3333, 0.0659], ["N", 0.8333, 0.6667, 0.0659], ["N", 0.8333, 0.1667, 0.0659], ["Ga", 0.0, 0.5, 0.1057], ["Ga", 0.1667, 0.8333, 0.1057], ["Ga", 0.0, 0.0, 0.1057], ["Ga", 0.1667, 0.3333, 0.1057], ["Ga", 0.3333, 0.6667, 0.1057], ["Ga", 0.3333, 0.1667, 0.1057], ["Ga", 0.5, 0.5, 0.1057], ["Ga", 0.6667, 0.8333, 0.1057], ["Ga", 0.5, 0.0, 0.1057], ["Ga", 0.6667, 0.3333, 0.1057], ["Ga", 0.8333, 0.6667, 0.1057], ["Ga", 0.8333, 0.1667, 0.1057], ["N", 0.1667, 0.6667, 0.1187], ["N", 0.3333, 1.0, 0.1187], ["N", 0.1667, 0.1667, 0.1187], ["N", 0.3333, 0.5, 0.1187], ["N", 0.5, 0.8333, 0.1187], ["N", 0.5, 0.3333, 0.1187], ["N", 0.6667, 0.6667, 0.1187], ["N", 0.8333, 1.0, 0.1187], ["N", 0.6667, 0.1667, 0.1187], ["N", 0.8333, 0.5, 0.1187], ["N", 0.0, 0.8333, 0.1187], ["N", 1.0, 0.3333, 0.1187], ["Ga", 0.1667, 0.6667, 0.1585], ["Ga", 0.3333, 1.0, 0.1585], ["Ga", 0.1667, 0.1667, 0.1585], ["Ga", 0.3333, 0.5, 0.1585], ["Ga", 0.5, 0.8333, 0.1585], ["Ga", 0.5, 0.3333, 0.1585], ["Ga", 0.6667, 0.6667, 0.1585], ["Ga", 0.8333, 1.0, 0.1585], ["Ga", 0.6667, 0.1667, 0.1585], ["Ga", 0.8333, 0.5, 0.1585], ["Ga", 0.0, 0.8333, 0.1585], ["Ga", 1.0, 0.3333, 0.1585], ["N", 0.0, 0.5, 0.1715], ["N", 0.1667, 0.8333, 0.1715], ["N", 0.0, 0.0, 0.1715], ["N", 0.1667, 0.3333, 0.1715], ["N", 0.3333, 0.6667, 0.1715], ["N", 0.3333, 0.1667, 0.1715], ["N", 0.5, 0.5, 0.1715], ["N", 0.6667, 0.8333, 0.1715], ["N", 0.5, 0.0, 0.1715], ["N", 0.6667, 0.3333, 0.1715], ["N", 0.8333, 0.6667, 0.1715], ["N", 0.8333, 0.1667, 0.1715], ["Ga", 0.0, 0.5, 0.2113], ["Ga", 0.1667, 0.8333, 0.2113], ["Ga", 0.0, 0.0, 0.2113], ["Ga", 0.1667, 0.3333, 0.2113], ["Ga", 0.3333, 0.6667, 0.2113], ["Ga", 0.3333, 0.1667, 0.2113], ["Ga", 0.5, 0.5, 0.2113], ["Ga", 0.6667, 0.8333, 0.2113], ["Ga", 0.5, 0.0, 0.2113], ["Ga", 0.6667, 0.3333, 0.2113], ["Ga", 0.8333, 0.6667, 0.2113], ["Ga", 0.8333, 0.1667, 0.2113], ["N", 0.1667, 0.6667, 0.2244], ["N", 0.3333, 1.0, 0.2244], ["N", 0.1667, 0.1667, 0.2244], ["N", 0.3333, 0.5, 0.2244], ["N", 0.5, 0.8333, 0.2244], ["N", 0.5, 0.3333, 0.2244], ["N", 0.6667, 0.6667, 0.2244], ["N", 0.8333, 1.0, 0.2244], ["N", 0.6667, 0.1667, 0.2244], ["N", 0.8333, 0.5, 0.2244], ["N", 0.0, 0.8333, 0.2244], ["N", 1.0, 0.3333, 0.2244], ["H", 0.3333, 1.0, 0.2451], ["H", 0.1667, 0.1667, 0.2451], ["H", 0.3333, 0.5, 0.2451], ["H", 0.5, 0.8333, 0.2451], ["H", 0.6667, 0.6667, 0.2451], ["H", 0.6667, 0.1667, 0.2451], ["H", 0.8333, 0.5, 0.2451], ["H", 0.0, 0.8333, 0.2451], ["H", 1.0, 0.3333, 0.2451], ["Si", 0.6225, 0.4027, 0.9445], ["Ga", 0.0614, 0.1739, 0.7338], ["O", 0.9608, 0.1519, 0.7695], ["Si", 0.6204, 0.455, 0.6189], ["N", 0.9229, 0.1414, 0.711], ["O", 0.5176, 0.8533, 0.6492], ["Ga", 0.9246, 0.19, 0.6754], ["Ga", 0.342, 0.8533, 0.793], ["N", 0.1493, 0.1139, 0.8036], ["O", 0.9966, 0.5314, 0.8568], ["O", 0.8926, 0.5963, 0.7672], ["O", 0.6185, 0.3505, 0.7389], ["O", 0.6536, 0.8182, 0.7047], ["Si", 0.4181, 0.8667, 0.7245], ["Ga", 0.5483, 0.4635, 0.7514], ["O", 0.8782, 0.6949, 0.9587], ["Ga", 0.3477, 0.8554, 0.6655], ["Si", 0.4091, 0.351, 0.8572], ["O", 0.3257, 0.6589, 0.9669], ["O", 0.6759, 0.8183, 0.963], ["O", 0.7222, 0.097, 0.6759], ["Ga", 0.7168, 0.7067, 0.9453], ["Ga", 0.3621, 0.5315, 0.625], ["O", 0.4789, 0.5466, 0.7294], ["N", 0.0457, 0.5704, 0.96], ["O", 0.7358, 0.5541, 0.7032], ["N", 0.4527, 0.0578, 0.6644], ["O", 0.5542, 0.3847, 0.9154], ["O", 0.7743, 0.1642, 0.9646], ["O", 0.4609, 0.9365, 0.8231], ["O", 0.3229, 0.2337, 0.881], ["N", 0.9867, 0.6261, 0.9072], ["O", 0.6186, 0.4453, 0.651], ["O", 0.6132, 0.3079, 0.6083], ["Ga", 0.6093, 0.0821, 0.8042], ["O", 0.8583, 0.3293, 0.7694], ["Ga", 0.1864, 0.5266, 0.6754], ["O", 0.7925, 0.1398, 0.808], ["O", 0.8841, 0.4523, 0.7239], ["O", 0.3004, 0.0217, 0.8559], ["Ga", 0.3134, 0.9884, 0.9431], ["O", 0.0161, 0.2123, 0.856], ["Ga", 0.596, 0.7388, 0.7399], ["O", 0.009, 0.4972, 0.6108], ["Si", 0.7296, 0.4129, 0.7129], ["O", 0.2111, 0.8368, 0.9662], ["O", 0.8239, 0.0909, 0.8982], ["Si", 0.2311, 0.0642, 0.8802], ["Ga", 0.7367, 0.0088, 0.7171], ["O", 0.1998, 0.3108, 0.9645], ["O", 0.6975, 0.733, 0.6556], ["O", 0.0957, 0.5498, 0.7621], ["O", 0.3808, 0.5627, 0.662], ["O", 0.7526, 0.5107, 0.8766], ["Ga", 0.5289, 0.1496, 0.7534], ["O", 0.9065, 0.0243, 0.6545], ["O", 0.508, 0.3062, 0.841], ["Ga", 0.8464, 0.042, 0.6207], ["Ga", 0.1285, 0.6849, 0.8399], ["Ga", 0.9038, 0.9581, 0.7679], ["O", 0.6305, 0.1448, 0.9188], ["O", 0.2736, 0.8696, 0.7281], ["Ga", 0.4263, 0.9634, 0.8587], ["O", 0.2488, 0.9747, 0.9077], ["O", 0.2712, 0.7753, 0.8669], ["Si", 0.636, 0.1432, 0.9507], ["Ga", 0.5424, 0.7381, 0.674], ["O", 0.4826, 0.4694, 0.608], ["Ga", 0.2013, 0.9543, 0.7484], ["Ga", 0.294, 0.4929, 0.7378], ["Si", 0.0234, 0.3612, 0.6229], ["O", 0.5931, 0.5069, 0.9639], ["N", 0.0376, 0.3592, 0.657], ["O", 0.2808, 0.7661, 0.9246], ["Ga", 0.4571, 0.1209, 0.6287], ["N", 0.3971, 0.6898, 0.6054], ["Si", 0.7299, 0.1603, 0.8915], ["O", 0.2837, 0.1287, 0.9594], ["Ga", 0.1692, 0.7642, 0.8973], ["Si", 0.5105, 0.8497, 0.6169], ["Si", 0.804, 0.6541, 0.7838], ["Si", 0.5962, 0.122, 0.6861], ["Ga", 0.7444, 0.6031, 0.6683], ["O", 0.117, 0.8047, 0.6077], ["N", 0.1884, 0.6851, 0.6593], ["O", 0.5955, 0.2308, 0.7904], ["O", 0.4577, 0.378, 0.7829], ["Si", 0.9143, 0.2456, 0.788], ["O", 0.607, 0.0778, 0.869], ["O", 0.7569, 0.5868, 0.6058], ["O", 0.6701, 0.9013, 0.6054], ["O", 0.1974, 0.8833, 0.7833], ["N", 0.5628, 0.0456, 0.7203], ["Si", 0.1745, 0.5252, 0.788], ["O", 0.4391, 0.7631, 0.7451], ["O", 0.6693, 0.2907, 0.6906], ["Ga", 0.9968, 0.1206, 0.8877], ["O", 0.4088, 0.7949, 0.6949], ["O", 0.6952, 0.6602, 0.9108], ["Si", 0.2164, 0.6934, 0.9533], ["O", 0.3076, 0.3732, 0.8371], ["O", 0.4972, 0.983, 0.7734], ["O", 0.0616, 0.3721, 0.8022], ["O", 0.013, 0.0301, 0.9641], ["O", 0.2241, 0.6631, 0.8085], ["O", 0.7378, 0.9152, 0.752], ["O", 0.1155, 0.1684, 0.9184], ["O", 0.0503, 0.7873, 0.8325], ["Si", 0.9318, 0.4839, 0.7554], ["O", 0.9268, 0.7147, 0.6528], ["Si", 0.8903, 0.4959, 0.8817], ["Ga", 0.0637, 0.6773, 0.634], ["O", 0.0558, 0.9952, 0.7444], ["O", 0.5928, 0.2651, 0.9635], ["Ga", 0.2822, 0.2234, 0.7766], ["O", 0.7283, 0.551, 0.8085], ["N", 0.8926, 0.2131, 0.6078], ["O", 0.9238, 0.9328, 0.6073], ["O", 0.9023, 0.8236, 0.7905], ["O", 0.4858, 0.0106, 0.9616], ["O", 0.2328, 0.2966, 0.7459], ["Ga", 0.1006, 0.9289, 0.8102], ["Ga", 0.8862, 0.8518, 0.6427], ["Ga", 0.1351, 0.2247, 0.8311], ["O", 0.1807, 0.3916, 0.6092], ["O", 0.3515, 0.1322, 0.7534], ["O", 0.7844, 0.4516, 0.9402], ["O", 0.5079, 0.4982, 0.8732], ["O", 0.3061, 0.5262, 0.7752], ["O", 0.0676, 0.0051, 0.8757], ["Ga", 0.5825, 0.3723, 0.8085], ["O", 0.4824, 0.9787, 0.6069], ["O", 0.686, 0.6451, 0.7618], ["Si", 0.9326, 0.5944, 0.9403], ["Si", 0.1443, 0.1618, 0.9494], ["Si", 0.6309, 0.5183, 0.8931], ["O", 0.3281, 0.1379, 0.61], ["O", 0.827, 0.3304, 0.8886], ["O", 0.1833, 0.4757, 0.7103]]}, "definitions": "The barrier for holes is the channel's valence edge less the insulator's, and that for electrons is the insulator's conduction edge less the channel's. By our own rule, the glass's valence edge passes over one filled level for every 20 anions, which in oxides usually puts it 0.2 to 0.7 eV under the highest, and with nitrogen can put it further. Its conduction edge passes over up to as many empty levels that are spread over fewer than ten atoms.", "run_times": ["r²SCAN and HSE06 on the channel's crystal (4 atoms): 11 s on 16 vCPUs (Intel Xeon).", "melt, quench and vibrations of the glass with PET-MAD, 6 runs (118 atoms): 1,770 to 1,941 s each on 4 vCPUs (Intel Xeon).", "r²SCAN relaxation of the glass in the DFT code, 6 runs (118 atoms): 139 to 835 s each on 16 vCPUs (AMD EPYC).", "levels of the glass in the DFT code, once with HSE06 and twice with dielectric-dependent PBE0, 6 runs (118 atoms): 294 to 612 s each on 16 vCPUs (AMD EPYC).", "melt and quench of the insulator on the channel with PET-MAD, 10 runs (307 atoms): 700 to 2,262 s each on 16 vCPUs (AMD EPYC, Intel Xeon).", "r²SCAN relaxation of the stack in the DFT code, 10 runs (397 atoms): 352 to 1,038 s each on 16 vCPUs (AMD EPYC)."]}